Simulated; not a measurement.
{"material": "amorphous Zr₅₆Ti₂₃Al₂₁ oxide", "nominal_atomic_percent": {"Al": 7.25, "O": 65.46, "Ti": 7.94, "Zr": 19.34}, "how_its_cells_were_made": "The learned potential PET-MAD-S 1.6 cooled 6 melts of about 100 atoms (starting temperature 3500 to 4000 K) at 76 to 87 K/ps, with its pressure corrected to DFT's, to 45% of their starting temperature, and then to 300 K in a few ps. VASP, in r²SCAN+rVV10 without spin, then relaxed each glass's atoms and volume at 0 K. Springs kept the hot anions from pairing. So fast a quench leaves more disorder than a real glass has, and the composition may really crystallise or unmix.", "cell": "Number 6 of 6. One cell's values scatter about the glass's.", "atoms_in_the_cell": {"Al": 8, "O": 66, "Ti": 8, "Zr": 19}, "structure": {"method": "A learned potential's quench, last relaxed in r²SCAN+rVV10 by our DFT code.", "cubic_cell_side_angstrom": 10.7, "positions_angstrom": {"Al": [[3.15, 7.11, 8.76], [3.81, 5.83, 2.1], [2.27, 3.65, 5.98], [5.37, 0.64, 2.94], [3.16, 1.23, 4.35], [0.03, 7.67, 7.28], [1.88, 4.04, 0.46], [0.33, 1.87, 3.79]], "O": [[2.67, 2.46, 0.6], [9.84, 8.39, 8.79], [7.01, 9.4, 5.37], [4.0, 0.14, 10.62], [7.64, 6.87, 9.52], [1.12, 9.87, 7.51], [3.84, 6.59, 3.9], [9.83, 3.14, 4.02], [9.07, 4.84, 9.47], [9.95, 1.0, 7.92], [8.93, 10.68, 10.21], [1.34, 7.77, 5.7], [2.7, 4.61, 7.51], [10.11, 5.82, 3.78], [7.56, 2.2, 9.84], [9.53, 8.33, 6.09], [8.57, 5.52, 1.11], [6.56, 4.59, 8.98], [5.89, 1.64, 1.48], [10.14, 5.9, 7.28], [5.34, 9.56, 2.65], [9.16, 10.69, 2.32], [1.82, 2.38, 4.69], [4.06, 3.8, 5.63], [3.6, 1.11, 2.64], [6.73, 3.6, 4.41], [0.76, 4.16, 1.77], [3.97, 7.91, 7.45], [2.31, 10.69, 5.24], [6.03, 2.39, 7.1], [5.94, 5.25, 6.62], [4.47, 8.94, 5.23], [0.37, 6.8, 0.19], [6.36, 6.94, 4.24], [4.17, 10.42, 7.61], [7.08, 10.32, 8.14], [3.43, 4.9, 0.6], [8.66, 8.57, 3.61], [6.69, 10.01, 0.48], [1.48, 6.88, 8.22], [7.91, 1.18, 5.88], [2.18, 6.54, 2.13], [1.36, 5.0, 5.14], [7.1, 7.57, 7.13], [5.63, 8.27, 9.66], [6.2, 4.43, 0.67], [7.09, 0.91, 3.47], [1.04, 4.24, 9.67], [4.33, 5.82, 9.0], [8.52, 3.62, 7.05], [0.49, 8.22, 2.75], [0.55, 9.56, 0.57], [8.75, 8.15, 0.68], [8.62, 2.91, 1.3], [4.5, 2.79, 9.42], [1.62, 0.69, 9.7], [2.59, 1.99, 7.21], [2.97, 7.96, 10.31], [8.3, 5.83, 5.6], [0.51, 3.39, 6.82], [4.89, 1.15, 4.69], [5.0, 7.04, 1.42], [4.52, 4.31, 2.79], [10.36, 0.69, 4.93], [0.81, 1.21, 2.31], [2.87, 9.27, 1.76]], "Ti": [[6.39, 2.08, 5.29], [5.05, 8.06, 3.77], [8.05, 7.7, 5.36], [9.65, 8.93, 2.07], [1.0, 4.93, 8.09], [1.67, 7.98, 1.01], [7.81, 3.92, 10.53], [9.37, 6.51, 10.48]], "Zr": [[10.68, 10.2, 9.33], [5.76, 6.19, 10.28], [3.49, 1.12, 8.88], [4.57, 3.09, 1.04], [8.0, 1.74, 7.86], [4.71, 9.13, 0.63], [9.7, 4.38, 2.36], [7.81, 5.56, 7.66], [5.36, 5.04, 4.64], [4.75, 4.07, 7.77], [7.83, 0.99, 1.01], [0.84, 1.1, 6.6], [2.12, 0.45, 1.11], [7.65, 9.03, 9.66], [1.27, 6.66, 3.99], [8.48, 10.53, 4.39], [2.7, 9.11, 6.38], [5.76, 9.13, 7.04], [9.9, 4.53, 5.58]]}}, "density": {"method": "The volume that VASP's r²SCAN+rVV10 gave after the learned potential's quench.", "known_error": "It was 4% from the measured density (root mean square) in 45 oxide glasses and dense films.", "g_per_cm3": 4.59}, "thermal_conductivity": {"method": "Calculated by the harmonic theory of Allen and Feldman, in r²SCAN+rVV10 without spin, by our plane-wave PAW DFT code. That relaxed the cell's atoms again at its volume, to 0.003 eV/Å, and found its force constants by perturbation theory, at 500 eV and Γ. They were interpolated to 4×4×4 wavevectors, with the long-ranged forces of the Born charges. A mode's diffusivity sums its couplings to the others by the heat flux, and we gave that sum's delta function a Gaussian's standard deviation of 1.2 meV, which is four spacings of the lower half of the modes. The modes have Bose–Einstein statistics, and the structure is frozen at every temperature. Anharmonicity, the long free paths of sound waves, any electrons' heat and a film's interfaces are left out.", "known_error": "It usually reads low, and it failed its check on films. For about 55 bulk oxide glasses at room temperature, it gave a median 0.8 of the measured value, and 0.65 to 1.1 for eight in ten. About a quarter of those were measured as diffusivities, which we multiplied by our own heat capacities. For 19 oxide and nitride films the median was 0.8 too, but that range was 0.5 to 1.6, and it predicted the changes between one laboratory's films no better than assuming none. In–Zn and In–Ga–Zn oxides read 0.45 to 0.75, and no oxide of Hf or Zr could be checked. Other temperatures are nearly unchecked, and the cold values can be much lower still, as Si₃N₄'s was at 100 K.", "at_300_k_w_per_m_k": 1.06, "along_x_y_and_z_at_300_k_w_per_m_k": [1.09, 1.02, 1.07], "by_temperature_w_per_m_k": {"100 K": 0.477, "150 K": 0.698, "200 K": 0.861, "250 K": 0.977, "300 K": 1.06, "400 K": 1.16, "500 K": 1.22, "600 K": 1.26}}, "dielectric_response": {"method": "Perturbation theory in r²SCAN+rVV10 by our DFT code, on a shifted 2×2×2 mesh, with the ions' part from the harmonic modes at Γ. One soft mode can dominate that part in a cell.", "known_error": "These weren't themselves checked against measurements. In 356 oxide cells both constants were a median 2% above those of a method in VASP, whose static constant erred by about 25% against measured oxides. That one was 1.6 to 1.8 times too high for five of nine films with much La or Zr, and only 0.4 to 0.6 of the four highest measured constants, those of Nb₂O₅, SrTa₂O₆, LaLuO₃ and a bismuth borate.", "electronic_dielectric_constant": 4.37, "static_dielectric_constant": 23.5, "mean_born_charges_e": {"Al": 3.12, "O": -2.43, "Ti": 4.62, "Zr": 5.17}}, "run_times": ["r²SCAN+rVV10 relaxation, perturbation theory with a field and Allen–Feldman sums in our DFT code (101 atoms): 532 s on 16 vCPUs (AMD EPYC)."]}